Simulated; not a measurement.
{"formula": "TlNdSe2", "space_group": "R-3m", "property": "refractive index and optical absorption", "method": {"name": "r²SCAN+rVV10 by independent particles, moved to HSE06's gap, without excitons, local fields, phonons or spin–orbit coupling", "program": "our DFT code"}, "notes": ["If p, d or f levels of Tl form a band edge, spin–orbit coupling mixes them, which can brighten a weak or forbidden transition, though not one that parity forbids, and can shrink the spread between polarisations. The 4f electrons of Nd are held in the core, so every transition from or to them is missing, and the real crystal can absorb light below these onsets.", "The onsets share the error of HSE06's gap. In our tests on six semiconductors with 4f electrons in the core, HSE06's gap was narrower than the measured one, mostly an edge of absorption, by 0.35 eV on average and by up to 0.6.", "Coordinates of k are in the reciprocal axes of the conventional cell.", "The remaining notes are on the crystal's structure and ground state.", "Nd is calculated as trivalent, with its 4f electrons held in the core, so their moment and levels are left out. Its PAW file is pslibrary's, regenerated with an added f projector that was set by agreement with VASP.", "The gap in r²SCAN+rVV10 is typically 20 to 30% too narrow, by our tests.", "The ground state's values with spin–orbit coupling are our DFT code's without it, plus the changes that VASP finds in r²SCAN, since our DFT code can't add it with our PAW files that hold 4f electrons in the core."], "caution": "Some of these results are doubtful; see the notes after them.", "values": {"refractive_index_at_long_wavelengths": 2.75, "electronic_permittivity": 7.57, "refractive_index_at_589_nm": 3.04, "refractive_index_at_589_nm_by_polarisation": {"across c": 3.02, "along c": 3.08}, "birefringence_at_long_wavelengths": 0.04, "birefringence_at_589_nm": 0.054, "abbe_number": null, "onset_of_direct_absorption_at_1_per_μm_eV": 2.55, "onset_above_band_gap_eV": 0.9, "onset_of_direct_absorption_at_10_per_μm_eV": 3.32, "direct_absorption_at_589_nm_per_μm": 0, "efficiency_of_an_ideal_solar_cell_0.5_μm_thick_by_direct_absorption_percent": 6.7}, "structure": {"cell": {"a": 4.277, "c": 23}, "sites": [["Tl", "3a", 0, 0, 0], ["Nd", "3b", 0, 0, 0.5], ["Se", "6c", 0, 0, 0.2379]], "relaxed_in": "r²SCAN+rVV10", "starting_structure": "a calculated one from the Materials Project"}, "ground_state": {"method": "r²SCAN+rVV10", "program": "our DFT code", "energy_above_hull_meV_per_atom": 0, "magnetic_order_without_4f_moments": "none"}, "notes_on_the_results": {"notes": ["Every transition is moved up by 0.23 eV, which makes the least direct gap 2.44 eV, as in HSE06. The band gap in HSE06 is 1.65 eV, and without phonons nothing is absorbed between the two.", "The transition across r²SCAN+rVV10's least direct gap, at the zone-boundary point k = (0, 0, 1.5), is weak: its Kane energy 2|p|²/m is 0.70 eV, as a mean over polarisations (0.01 across c and 2.1 along c). That is summed over the 3 transitions within about 0.03 eV of the lowest. The first transition at that point whose mean Kane energy is 1 eV or more lies 0.96 eV higher.", "Some polarisation reaches 1 per μm at 2.51 eV, and at 2.66 eV all of them do, a spread of 0.15 eV. By axis, it is first reached at 2.66 eV across c and 2.51 eV along c.", "Up to 9 eV, the mean ε₂, smoothed, has peaks of 13 at 3.7 eV, 15 at 4.9 eV and 3.3 at 8.1 eV.", "The mean index rises by 0.3278 from 656 to 486 nm, for an Abbe number of 6.2, which doesn't count, since the crystal absorbs at or near those wavelengths.", "Sunlight (AM1.5G) offers 24.2 mA/cm² above the band gap of 1.65 eV, of which a film 500 nm thick on a mirror, with no reflection at its front, absorbs 5.6 by direct transitions. With only the radiative loss of a perfect absorber with that gap, a film's efficiency would be 6.7%. With so indirect a gap a real film also absorbs with a phonon's help, as silicon does, and could be far more efficient.", "Spin–orbit coupling, which is left out, narrows the least direct gap by an estimated 0.16 eV, and may move the onsets by as much."], "on_the_method": {"known_error": "We have no test with 4f electrons held in the core, and in our tests on 54 other crystals with direct gaps over 1.2 eV, it missed the refractive index measured below the gap by 3% on average."}}, "run_times": {"this_property": ["Our DFT code, HSE06 single point with band energies (4 atoms, 196 k-points, bands at 3 k-points): 61 s on 16 vCPUs (AMD EPYC).", "Our DFT code, r²SCAN+rVV10 single point with independent-particle optics, 2 runs (4 atoms, 196 k-points): 11 s (1 k-point for the optics, 14 empty bands) and 3.0 min (27 empty bands) on 4 vCPUs (AMD EPYC).", "Together these used 29 vCPU-minutes."]}}